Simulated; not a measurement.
{"formula": "CsCeFeS3", "space_group": "P2_1/m", "property": "refractive index and optical absorption", "method": {"name": "r²SCAN+rVV10 by independent particles, moved to HSE06's gap, without excitons, local fields, phonons or spin–orbit coupling", "program": "dft"}, "notes": ["HSE06 can open a false gap in a magnetic chalcogenide, pnictide or intermetallic compound of V, Cr, Fe, Co or Ni that is really a metal, or make a real gap far too wide: in one of our tests three times the measured one.", "The remaining notes are on the crystal's structure and ground state.", "r²SCAN leaves the 4f electron of trivalent Ce at the Fermi level, which can make an insulator a metal. A partly filled 4f shell has several states in r²SCAN, and a calculation can end in one that is up to 0.1 eV per atom above the lowest.", "r²SCAN's large moments can open a gap in a chalcogenide or pnictide of Fe, Co or Ni that is really a metal, as FeSe is, though a real gap may also be over twice as wide.", "r²SCAN+rVV10 can choose the wrong magnetic order, or give one to a crystal that really has none.", "r²SCAN puts the magnetic metals Cr, Fe and Co too low in energy beside many of their compounds, so this crystal's energy above the hull may be too high."], "caution": "Some of these results are doubtful; see the notes after them.", "values": {"refractive_index_at_589_nm": null, "onset_of_direct_absorption_at_1_per_μm_eV": null}, "structure": {"cell": {"a": 9.528, "b": 4.076, "c": 9.603, "beta": 108.84}, "sites": [["Cs", "2e", 0.2004, 0.25, 0.2327], ["Ce", "2e", 0.668, 0.25, 0.1529], ["Fe", "2e", 0.0744, 0.25, 0.591], ["S", "2e", 0.1257, 0.25, 0.8434], ["S", "2e", 0.5346, 0.25, 0.8453], ["S", "2e", 0.8257, 0.25, 0.4675]], "relaxed_in": "r²SCAN+rVV10", "starting_structure": "a calculated one from the Alexandria database"}, "ground_state": {"method": "r²SCAN+rVV10", "program": "dft", "energy_above_hull_meV_per_atom": 54, "magnetic_order": "antiferromagnetic"}, "notes_on_the_results": {"notes": ["The unshifted direct gap is under 0.15 eV. The dipoles grow as one over that gap, and a shift doesn't shrink them, so the absorption near the edge can be far too high. So none of the figures in these notes is given as a value.", "Optical spectrum by independent particles, in the DFT code with r²SCAN+rVV10, without excitons, local fields, phonons or spin–orbit coupling. Every transition is moved up by 2.26 eV, which makes the least direct gap 2.35 eV, as in HSE06. That is also its band gap, to within 0.02 eV.", "The transition across r²SCAN+rVV10's least direct gap is forbidden or nearly so: its Kane energy 2|p|²/m is under 0.01 eV. No transition at that point up to 3.0 eV higher has a mean Kane energy of 1 eV. But absorption is strong just above that gap, from transitions at other k-points, so this one doesn't describe the edge, which is given no Kane energy.", "Averaged over polarisations, absorption reaches 1 per μm (10⁴ cm⁻¹) at 2.35 eV, which is 0.01 eV above the band gap of 2.34 eV, and 10 per μm at 2.35 eV. At 589 nm (2.10 eV) there is none.", "Up to 9 eV, the mean ε₂, smoothed by 0.1 eV, has peaks of 3.1 at 3.7 eV and 4.2 at 6.1 eV.", "With the ions held, the mean permittivity is 5.13 in the static limit, for a long-wave index of 2.26 and a birefringence of 0.602. At 589 nm the mean refractive index is 2.83 (2.01 at 33° from a, 2.56 at 11° from b and 3.68 at 53° from c), with a birefringence of 1.665. The mean index doesn't rise from 656 nm to 486, where it is 2.58 and 2.24, so it has no Abbe number.", "Sunlight (AM1.5G) offers 8.3 mA/cm² above the band gap of 2.34 eV, of which a film 500 nm thick on a mirror, with no reflection at its front, absorbs 8.1. With only the radiative loss of a perfect absorber with that gap, the film's efficiency would be 15.3%.", "The shift exceeds the gap that it corrects, so the strength of the absorption near the edge is uncertain. In a magnet one shift for all transitions is crude, and those within an ion's own shell, which colour many such crystals, are missing. Its magnetic order, with its orbitals, has less symmetry than the given structure, and so adds to any difference between polarisations. Domains, or warmth, would average that part out. r²SCAN+rVV10 misplaces the f levels of Ce, so the transitions from or to them are unreliable.", "The remaining notes are on the crystal's structure and ground state.", "In its magnetic order, a distortion shifts atoms by up to 0.07 Å, which is averaged out in the structure that is given."], "on_the_method": {"known_error": "Our tests don't cover a spectrum that fails its checks."}}, "run_times": {"this_property": ["HSE06 single point with band energies, 2 runs (24 atoms, 12 k-points, bands at 8 k-points, spin-polarised): 26 to 36 min each on 32 vCPUs (Intel Xeon).", "PBEsol+U single point, 2 runs (24 atoms, 8 k-points, spin-polarised): 1.9 to 21 min each on 4 vCPUs (Intel Xeon).", "PBEsol+U search for the lowest filling of the orbitals (24 atoms, 8 k-points, spin-polarised, light settings): 15 min on 4 vCPUs (Intel Xeon).", "r²SCAN+rVV10 single point with independent-particle optics, 2 runs (24 atoms, 120 k-points, spin-polarised): 13 min (1 k-point for the optics, 99 empty bands) and 3.8 h (192 empty bands, k·p interpolation between the k-points) on 16 vCPUs (Intel Xeon).", "Together these used 101 vCPU-hours."]}}